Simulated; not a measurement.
{"formula": "Rb3Au2TlSb2", "space_group": "Pm", "property": "electric field gradients and quadrupole couplings", "method": {"name": "r²SCAN+rVV10", "program": "dft", "known_error": "These runs use's own PAW data, which differ from the ground state's."}, "notes": ["The gradients are for atoms at rest. Vzz is the tensor's principal value of largest size. A coupling is the size of eQVzz/h, for the isotope's tabulated quadrupole moment Q (Stone, IAEA, INDC(NDS)-0833, 2021). A site's number counts its element's sites in the structure's order.", "Spin–orbit coupling is left out, which can move the gradients at and beside Au, Tl and Sb. In our tests it moved some heavy elements' by next to nothing, and Bi's in Bi₂Se₃ by over half.", "We haven't compared a gradient at Tl with measurement, so the known error doesn't cover it.", "The remaining notes are on the crystal's structure and ground state.", "Without spin–orbit coupling, a narrow gap in r²SCAN+rVV10 of a compound of Sb, Te, Hg or Tl can be too wide as well as too narrow."], "caution": "Some of these results are doubtful; see the notes after them.", "structure": {"cell": {"a": 6.277, "b": 6.764, "c": 6.924, "beta": 110.29}, "sites": [["Rb", "1a", 0, 0, 0], ["Rb", "1a", 0.3733, 0, 0.6933], ["Rb", "1b", 0.0443, 0.5, 0.3027], ["Au", "2c", 0.5138, 0.2663, 0.1763], ["Tl", "1b", 0.6845, 0.5, 0.6156], ["Sb", "1a", 0.7734, 0, 0.4279], ["Sb", "1b", 0.269, 0.5, 0.8694]], "relaxed_in": "r²SCAN+rVV10", "starting_structure": "a calculated one from the Open Quantum Materials Database"}, "values": {"sites": {"Rb1": {"Vzz_1e21_V_per_m2": -2.77, "asymmetry": 0.21, "isotope": "87Rb", "quadrupole_coupling_size_MHz": 8.94, "highest_NQR_line_MHz": 4.51}, "Rb2": {"Vzz_1e21_V_per_m2": 2.06, "asymmetry": 0.36, "isotope": "87Rb", "quadrupole_coupling_size_MHz": 6.65, "highest_NQR_line_MHz": 3.4}, "Rb3": {"Vzz_1e21_V_per_m2": -3.88, "asymmetry": 0.75, "isotope": "87Rb", "quadrupole_coupling_size_MHz": 12.5, "highest_NQR_line_MHz": 6.82}, "Au": {"Vzz_1e21_V_per_m2": -47.2, "asymmetry": 0.12, "Vzz_axis": "towards a neighbouring Sb", "isotope": "197Au", "quadrupole_coupling_size_MHz": 624, "highest_NQR_line_MHz": 313}, "Tl": {"Vzz_1e21_V_per_m2": -7.86, "asymmetry": 0.85}, "Sb1": {"Vzz_1e21_V_per_m2": 16.6, "asymmetry": 0.99, "isotope": "121Sb", "quadrupole_coupling_size_MHz": 218, "highest_NQR_line_MHz": 57.7}, "Sb2": {"Vzz_1e21_V_per_m2": 9.09, "asymmetry": 0.22, "isotope": "121Sb", "quadrupole_coupling_size_MHz": 119, "highest_NQR_line_MHz": 35.5}}}, "ground_state": {"method": "r²SCAN+rVV10", "program": "dft", "energy_above_hull_meV_per_atom": 42, "magnetic_order": "none"}, "notes_on_the_results": {"notes": ["Among the atoms of Au, Vzz lies along 2 different directions.", "By Löwdin's projections in the DFT code, Au's d orbitals hold 9.77 electrons, and dxy + dx²−y² − (dxz + dyz)/2 − dz² is +0.14, with z along the axis of Vzz. These counts move charge from anions to cations, so they compare only between sites with like neighbours, and to about 0.03 electron. A positive imbalance makes Vzz more positive, but uneven p orbitals, which aren't counted, often outweigh it.", "The gradient at Au is less sure than the known error says. Those of linear gold(I) were 11 to 38% too small, and those of square-planar gold(III) up to 1.9 mm/s off, most of all where the measured one is near zero.", "Where the asymmetry is near 1, Vzz's sign and axis say little."]}, "run_times": {"this_property": ["r²SCAN+rVV10 single point with electric field gradients (8 atoms, 150 k-points): 63 s on 4 vCPUs (Intel Xeon).", "r²SCAN+rVV10 single point (8 atoms, 150 k-points): 54 s on 4 vCPUs (Intel Xeon).", "Together these used 7.8 vCPU-minutes."]}}